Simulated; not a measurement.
{"formula": "DyP", "space_group": "Fm-3m", "property": "band gap", "method": {"name": "HSE06, without phonons or spin–orbit coupling", "program": "our DFT code", "known_error": "In our tests HSE06 closed several narrow gaps, of up to 0.3 eV, and an optical one of 0.75 eV. A zero can also be false where the real crystal has a lower symmetry."}, "notes": ["The remaining notes are on the crystal's structure and ground state.", "Dy is calculated as trivalent, with its 4f electrons held in the core, so their moment and levels are left out. Its PAW file is pslibrary's, regenerated with an added f projector that was set by agreement with VASP."], "structure": {"cell": {"a": 5.665}, "sites": [["Dy", "4a", 0, 0, 0], ["P", "4b", 0.5, 0.5, 0.5]], "relaxed_in": "r²SCAN", "starting_structure": "a calculated one from the Materials Project"}, "values": {"band_gap_eV": 0.0}, "ground_state": {"method": "r²SCAN", "program": "our DFT code", "energy_above_hull_meV_per_atom": 0, "band_gap_eV": 0.0, "magnetic_order_without_4f_moments": "none"}, "notes_on_the_results": {"notes": ["The valence and conduction bands overlap, by at least 0.57 eV."]}, "run_times": {"this_property": ["Our DFT code, HSE06 single point with band energies (2 atoms, 7×7×7 k-mesh, bands at 1 k-point): 11 s on 16 vCPUs (AMD EPYC)."]}}